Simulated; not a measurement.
{"formula": "RhIr5B4", "space_group": "C2/m", "property": "Mössbauer parameters", "of": {"nucleus": "193Ir"}, "method": {"name": "r²SCAN", "program": "dft", "known_error": "These runs use's own PAW data, which differ from the ground state's."}, "notes": ["Spin–orbit coupling is left out, which can move the gradients at and beside Ir. In our tests it moved some heavy elements' by next to nothing, and Bi's in Bi₂Se₃ by over half."], "caution": "Some of these results are doubtful; see the notes after them.", "structure": {"cell": {"a": 15.509, "b": 2.828, "c": 5.708, "beta": 111.32}, "sites": [["Rh", "2a", 0, 0, 0], ["Ir", "2c", 0, 0, 0.5], ["Ir", "4i", 0.3287, 0, 0.3323], ["Ir", "4i", 0.3292, 0, 0.8274], ["B", "4i", 0.1261, 0, 0.8758], ["B", "4i", 0.4324, 0, 0.683]], "relaxed_in": "r²SCAN", "starting_structure": "a calculated one from the Alexandria database"}, "values": {"sites": {"Ir1": {"isomer_shift_mm_per_s": -0.76, "quadrupole_splitting_mm_per_s": -0.59, "Vzz_1e21_V_per_m2": -3.82, "asymmetry": 0.14, "Vzz_axis": "at 42° to its shortest bond (to B)"}, "Ir2": {"isomer_shift_mm_per_s": 0.07, "quadrupole_splitting_mm_per_s": -1.13, "Vzz_1e21_V_per_m2": -7.31, "asymmetry": 0.1, "Vzz_axis": "at 62° to its shortest bond (to B)"}, "Ir3": {"isomer_shift_mm_per_s": 0.18, "quadrupole_splitting_mm_per_s": -0.92, "Vzz_1e21_V_per_m2": -5.95, "asymmetry": 0.06, "Vzz_axis": "at 67° to its shortest bond (to B)"}}, "mean_isomer_shift_mm_per_s": -0.06}, "ground_state": {"method": "r²SCAN", "program": "dft", "energy_above_hull_meV_per_atom": 6, "magnetic_order": "none"}, "notes_on_the_results": {"notes": ["The parameters are for atoms at rest. Velocities are for the γ ray of 73 keV. The splitting has the sign of eQVzz, for the ground level's tabulated quadrupole moment Q of +751 mb (Stone, IAEA, INDC(NDS)-0833, 2021). A site's number counts its element's sites in the structure's order.", "At Ir3, a coarser mesh of k-points changes the quadrupole splitting by 0.05 mm/s.", "By Löwdin's projections in the DFT code, Ir1's d orbitals hold 7.79 electrons, and dxy + dx²−y² − (dxz + dyz)/2 − dz² is +0.07, with z along the axis of Vzz; Ir2's d orbitals hold 7.82 electrons, and dxy + dx²−y² − (dxz + dyz)/2 − dz² is −0.08, with z along the axis of Vzz; Ir3's d orbitals hold 7.82 electrons, and dxy + dx²−y² − (dxz + dyz)/2 − dz² is −0.07, with z along the axis of Vzz. These counts move charge from anions to cations, so they compare only between sites with like neighbours, and to about 0.03 electron. A positive imbalance makes Vzz more positive, but uneven p orbitals, which aren't counted, often outweigh it.", "The isomer shift is against Ir metal, from the density at the nucleus by a straight line that is fitted to the measured shifts of 7 sites. So few sites make the known error itself unsure, and five of them are complex ions, which we calculated in salts of our own choice."]}, "run_times": {"this_property": ["r²SCAN single point with electric field gradients (10 atoms, 3,200 k-points): 62 s on 16 vCPUs (Intel Xeon).", "r²SCAN single point with electric field gradients on a coarser k-mesh as a check (10 atoms, 1,728 k-points): 1.9 min on 4 vCPUs (Intel Xeon).", "r²SCAN single point (10 atoms, 784 k-points): 13 s on 16 vCPUs (AMD EPYC).", "Together these used 27 vCPU-minutes."]}}